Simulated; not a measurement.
{"formula": "BiSnSbO6", "space_group": "P312", "property": "relaxed structure and formation energy", "method": {"name": "r²SCAN", "program": "dft", "known_error": "On oxides and halides in our tests, it missed measured formation enthalpies by 0.07 eV per atom and volumes by 1% on average. Its competing phases and elements may have used any of our builds. Put on one zero, their energies agreed within 0.13 meV per atom in nine of ten, but about one magnetic run in fifty ended in another state."}, "notes": ["A learned potential took the relaxation's first steps, and DFT finished it. No distortion of lower symmetry was looked for, except any that an order of spins or orbitals brings, so the crystal may be unstable against one.", "The values with spin–orbit coupling rest on a further run, with no atom moved. All the others leave it out. In our tests on four compounds of Pb, formation energies lay 0.12 eV per atom below measured enthalpies on average without the coupling, and 0.03 below with it.", "The hull is built from a list of measured and predicted phases of these elements, in the same method. Most of those were relaxed by a learned potential and then loosely by DFT, which in a few left the potential's cell as it was.", "Without spin–orbit coupling, which lowers free atoms of Tl, Pb, Bi and Po, the cohesive energy is too high.", "With spin–orbit coupling a gap in r²SCAN is usually too narrow, so it needn't be nearer the real one than the gap without."], "structure": {"cell": {"a": 5.357, "c": 4.965}, "sites": [["Bi", "1a", 0, 0, 0], ["Sn", "1d", "1/3", "2/3", 0.5], ["Sb", "1f", "2/3", "1/3", 0.5], ["O", "6l", 0.3697, 0.01, 0.2791]], "relaxed_in": "r²SCAN", "before_relaxation": {"source": "a calculated one, made by putting other elements into a structure from the Materials Project or the Crystallography Open Database and relaxing it with the learned potential PET-OMat", "space_group": "P312", "cell": {"a": 5.421, "c": 5.016}, "sites": [["Bi", "1a", 0, 0, 0], ["Sn", "1d", "1/3", "2/3", 0.5], ["Sb", "1f", "2/3", "1/3", 0.5], ["O", "6l", 0.3693, 0.0101, 0.2775]]}}, "values": {"formation_energy_eV_per_atom": -1.604, "energy_above_hull_meV_per_atom": 30, "cohesive_energy_eV_per_atom": 4.4, "band_gap_eV": 2.78, "gap_is_direct": false, "least_direct_gap_eV": 3.17, "density_g_per_cm3": 7.34, "volume_Å3_per_atom": 13.71, "magnetic_order": "none", "formation_energy_with_spin_orbit_eV_per_atom": -1.535, "band_gap_with_spin_orbit_eV": 2.39, "least_direct_gap_with_spin_orbit_eV": 2.59, "dimensions_of_bonding": 3, "is_polar": false, "nearest_neighbours_Å": {"Sb–O": 1.99, "Sn–O": 2.07, "Bi–O": 2.4}, "neighbours": {"Bi": "6 O at 2.40 Å [BiO₆ octahedron]", "Sn": "6 O at 2.07 Å [SnO₆ octahedron, angles 79 to 94°]", "Sb": "6 O at 1.99 Å [SbO₆ octahedron, angles 82 to 93°]", "O": "1 Sb at 1.99 Å, 1 Sn at 2.07 Å (Sb–O–Sn 99°) and 1 Bi at 2.40 Å"}, "shortest_distances_of_other_pairs_Å": {"Sn–Sb": 3.09, "Bi–Sn": 3.97, "Bi–Sb": 3.97}, "lowest_mixture_of_other_formulas": [{"formula": "BiSbO4", "space_group": "C2/c", "share_of_atoms": 0.667, "formation_energy_eV_per_atom": -1.516, "structure_is_from": "the Materials Project"}, {"formula": "SnO2", "space_group": "P4_2/mnm", "share_of_atoms": 0.333, "formation_energy_eV_per_atom": -1.869, "structure_is_from": "the Materials Project"}], "energy_above_that_mixture_meV_per_atom": 30}, "measured": ["Measured on BiSnSbO6 (cubic pyrochlore, Fd-3m): band gap 2.83 eV (powder, UV-vis diffuse reflectance)."], "notes_on_the_results": {"notes": ["Through its 6 O, Bi shares corners with 6 Sn and 6 Sb. Through its 6 O, Sn shares edges with 3 Sb, and corners with 6 Bi. Through its 6 O, Sb shares edges with 3 Sn, and corners with 6 Bi.", "The formation energy is relative to rhombohedral Bi, grey Sn, rhombohedral Sb and O₂ molecules.", "Another structure of this formula, one from Alexandria in space group P-31c, lies 1 meV per atom below the crystal, which counts as a tie, and has nearly the same volume.", "No moments survive from a start with parallel spins.", "The band gap is indirect, from a point near k = (0.33, 0.33, 0.18) to A. The least direct gap lies at A. Here k is in the reciprocal axes of the conventional cell.", "Without spin–orbit coupling, a wide gap in r²SCAN of an oxide of Bi is typically within about 10% of the measured edge of absorption."]}, "run_times": {"relaxation_and_ground_state": ["r²SCAN single point, 3 runs (9 atoms): from 6 s (4×4×4 k-mesh) to 14 s (392 k-points) on 4 vCPUs (AMD EPYC), summing to 29 s.", "r²SCAN relaxation (9 atoms, 96 k-points, 6 steps): 10 s on 4 vCPUs (AMD EPYC).", "r²SCAN single point with band energies, 3 runs (9 atoms, 96 k-points): from 9 s (bands at 22 k-points) to 11 s (bands at 82 k-points) on 4 vCPUs (AMD EPYC), summing to 29 s.", "r²SCAN+SOC single point with band energies (9 atoms, 4×4×4 k-mesh, bands at 11 k-points): 13 s on 4 vCPUs (AMD EPYC).", "r²SCAN+SOC single point with band energies (9 atoms, 4×4×4 k-mesh, with a search for the band edges over many further k-points): 6 s on 16 vCPUs (AMD EPYC).", "Together these used 7.0 vCPU-minutes."]}}